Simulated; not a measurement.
{"formula": "YInSe2", "space_group": "R-3m", "property": "Seebeck coefficient against doping and temperature", "of": {"carriers": "electrons"}, "method": {"name": "Boltzmann equation at a constant relaxation time, on r²SCAN's bands with spin–orbit coupling and without rVV10", "program": "The DFT code and BoltzTraP2 26.3.1", "known_error": "In our tests on 18 doped crystals with gaps under 1 eV in r²SCAN, it missed 76 measured coefficients by 24 μV/K in the median, and nine in ten by under 100."}, "notes": ["BoltzTraP2 interpolated the bands from 387 k-points that symmetry leaves distinct, and misses further points near the edges by about 1 meV.", "Each mass is that of one parabolic band with as many electrons and the same conductivity or Seebeck coefficient. Those are of the electrons alone, and count the undoped crystal's own among them.", "The values without an axis are for grains of all orientations side by side.", "While one sign of carrier conducts, the coefficient depends on how the relaxation time changes with energy, and not on its length. The second set of values has scattering in proportion to the density of states, which in doped crystals missed measurements by more, nearly always falling short, and sometimes had the wrong sign.", "Doping only moves the Fermi level in the static crystal's bands, which is crude at 10²¹ per cm³. Phonon drag and polarons are left out, and whether the crystal can be so doped or so heated isn't calculated."], "caution": "Some of these results are doubtful; see the notes after them.", "values": {"net_doping_per_cm3": [1e+18, 1e+19, 1e+20, 1e+21], "seebeck_coefficient_microvolt_per_K": {"300 K": [-635, -437, -243, -81], "600 K": [-721, -523, -327, -146], "900 K": [-340, -567, -378, -189]}, "seebeck_coefficient_with_scattering_by_density_of_states_microvolt_per_K": {"300 K": [-586, -388, -199, -50], "600 K": [-637, -476, -281, -107], "900 K": [496, -297, -329, -148]}, "seebeck_coefficient_by_axis_microvolt_per_K": {"a": {"300 K": [-635, -437, -243, -78], "600 K": [-718, -520, -323, -141], "900 K": [-522, -566, -372, -183]}, "c": {"300 K": [-619, -422, -235, -170], "600 K": [-785, -600, -407, -229], "900 K": [315, -586, -456, -257]}}, "conductivity_over_relaxation_time_1e18_per_ohm_m_s": {"300 K": [0.037, 0.37, 3.7, 33], "600 K": [0.034, 0.34, 3.3, 31], "900 K": [0.051, 0.31, 3.1, 29]}, "conductivity_over_relaxation_time_by_axis_1e18_per_ohm_m_s": {"a": {"300 K": [0.054, 0.54, 5.4, 47], "600 K": [0.048, 0.48, 4.8, 43], "900 K": [0.06, 0.44, 4.3, 40]}, "c": {"300 K": [0.0039, 0.039, 0.36, 3.7], "600 K": [0.0046, 0.046, 0.46, 5.9], "900 K": [0.033, 0.065, 0.63, 7.3]}}, "undoped_seebeck_coefficient_microvolt_per_K": {"600 K": 347, "900 K": 220}, "undoped_seebeck_coefficient_with_scattering_by_density_of_states_microvolt_per_K": {"600 K": 716, "900 K": 472}, "undoped_seebeck_coefficient_by_axis_microvolt_per_K": {"a": {"600 K": 27, "900 K": 0}, "c": {"600 K": 737, "900 K": 489}}, "undoped_conductivity_over_relaxation_time_1e18_per_ohm_m_s": {"600 K": 0.0018, "900 K": 0.056}, "undoped_conductivity_over_relaxation_time_by_axis_1e18_per_ohm_m_s": {"a": {"600 K": 0.0015, "900 K": 0.046}, "c": {"600 K": 0.0025, "900 K": 0.075}}, "undoped_carriers_of_each_sign_per_cm3": {"600 K": 1.3e+16, "900 K": 4.1e+17}, "fermi_level_above_the_conduction_band_bottom_eV": {"300 K": [-0.13, -0.07, 0.0, 0.11], "600 K": [-0.31, -0.19, -0.07, 0.09], "900 K": [-0.51, -0.34, -0.16, 0.05]}, "conductivity_mass_in_electron_masses": {"300 K": [0.75, 0.75, 0.76, 0.87], "600 K": [0.84, 0.84, 0.85, 0.91], "900 K": [0.91, 0.91, 0.91, 0.96]}, "seebeck_mass_in_electron_masses": {"300 K": [3.0, 3.0, 3.0, 2.8], "600 K": [2.9, 2.9, 2.9, 2.9], "900 K": [2.9, 2.9, 2.9, 2.9]}, "highest_power_factor_over_relaxation_time_1e10_W_per_m_K2_s": {"300 K": 27, "600 K": 66, "900 K": 110}, "doping_at_that_power_factor_per_cm3": {"300 K": 3e+20, "600 K": 1e+21, "900 K": 1e+21}, "seebeck_coefficient_at_that_power_factor_microvolt_per_K": {"300 K": -151, "600 K": -146, "900 K": -189}, "gap_of_these_bands_eV": 0.88}, "structure": {"cell": {"a": 4.107, "c": 23.024}, "sites": [["Y", "3a", 0, 0, 0], ["In", "3b", 0, 0, 0.5], ["Se", "6c", 0, 0, 0.2633]], "relaxed_in": "r²SCAN+rVV10", "starting_structure": "a calculated one, made by putting other elements into a structure from the Materials Project or the Crystallography Open Database and relaxing it with the learned potential PET-OMat"}, "ground_state": {"method": "r²SCAN+rVV10", "program": "dft", "energy_above_hull_meV_per_atom": 33, "magnetic_order": "none"}, "notes_on_the_results": {"notes": ["The undoped crystal's own electrons and holes change the coefficient by 10 μV/K or more up to 10¹⁸ per cm³ at 900 K, and the second set's often at heavier doping and lower temperature too. Those values hang on the gap, and on giving electrons and holes the same relaxation time. r²SCAN usually makes a gap too narrow. HSE06 gives these bands a gap of 1.15 eV.", "The bands have a gap of 0.88 eV, against a gap of 0.90 eV without spin–orbit coupling.", "Within 0.3 eV of their bottom, the conduction bands have minima at the zone-boundary point k = (0, 0.5, 1) (3 valleys) and at the zone-boundary point k = (0, 0.5, 1) (3 valleys, 0.12 eV higher). Here k is in the reciprocal axes of the conventional cell. Valleys with a barrier of under 15 meV between them count as one.", "The undoped values hang on the gap, and the coefficient above all on the assumption that electrons and holes have the same relaxation time. At 600 K they hold only for a perfect crystal, since a real one's defects can outnumber so few carriers. At 300 K the gap is too wide for the sums to give them.", "The highest power factor is sought among the dopings of 10¹⁷ to 10²¹ per cm³ that give the coefficient the carriers' own sign, and leave the Fermi level within 0.5 eV of the gap. At 600 and 900 K it is still rising at one of those limits.", "The remaining notes are on the crystal's structure and ground state.", "At its size, the gap in r²SCAN+rVV10 is typically 20 to 40% too narrow, by our tests, and can be under half the real one."]}, "run_times": {"this_property": ["r²SCAN single point, 2 runs (4 atoms): 5 s (100 k-points) and 5 s (392 k-points) on 4 vCPUs (AMD EPYC).", "r²SCAN single point with band energies, 2 runs (4 atoms, 242 k-points): 7 s (bands at 53 k-points) and 9 s (bands at 150 k-points) on 4 vCPUs (AMD EPYC).", "r²SCAN+SOC single point with band energies (4 atoms, 196 k-points, bands at 48 k-points): 25 s on 4 vCPUs (Intel Xeon).", "r²SCAN+SOC single point with band energies, 2 runs (4 atoms, 196 k-points): 7 s (bands at 158 k-points) and 8 s (bands at 221 k-points) on 16 vCPUs (AMD EPYC).", "BoltzTraP2, band interpolation and Boltzmann transport (4 atoms, 4 bands, 387 irreducible k-points): 5 s on 4 vCPUs (Intel Xeon).", "BoltzTraP2, band interpolation and search for valleys (4 atoms, 4 bands, 387 irreducible k-points): 4 s on 4 vCPUs (Intel Xeon).", "Together these used 8.0 vCPU-minutes."]}}